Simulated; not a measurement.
{"material": "amorphous SiO₂/largely crystalline HfO₂ with an oxide layer of 50% Al and 50% Ta, at 10.9×10¹⁴ cations/cm²", "family": "thinner and thicker dipole layers between amorphous silica and largely crystalline hafnia", "design": {"dopant": "Ta", "codopant": "Al", "share": 50, "cations": 12}, "added_cations_1e14_per_cm2": {"Al": 5.44, "Ta": 5.44}, "method": "Learned potentials made this structure. NEP89 quenched the two films, and PET-MAD relaxed them, and then, with every mass set to 25 u, melted the middle of the stack at 5000 K, held it at 3200 K for 4.5 ps, cooled it to 1400 K in 9 ps and then to 100 K, and relaxed it. r²SCAN at 500 eV (PAW, Γ point, dipole correction) then relaxed it for up to 12 steps, towards 0.12 eV/Å. Atoms tagged 0 stayed where the potentials put them, and those tagged 2 moved as one body. The undoped stacks' and crystalline oxides' values were calculated beforehand in the DFT code, with the same PAW files. A threshold shift is the vacuum step of a blank, which is the same stack with a layer of HfO₂, less this stack's. The blank's layer has as many cations as this one. What HSE06 adds to the blank is taken from a blank with eight. No cell was tested for whether bonds still join the silica to the hafnia.", "check_against_measurements": "At this dose the method failed its check. With La, Al and Y, mean shifts from the blank were 0.37 V off, where predicting no shift gives 0.29, though the three came out in the measured order. From the stack with no layer, which wasn't the check's zero, they were 0.20 V off. The measured values were interpolated or scaled from other doses, and the other elements and quantities are unchecked at this one. Measured with Al alone, in other stacks: +40 mV for each 10¹⁴/cm² (Suarez-Segovia et al., IEEE Electron Device Letters), and +0.12 V for 0.56 nm of its oxide (Zheng et al., IEEE Transactions on Electron Devices, 2022). Measured with Ta alone, in other stacks: about +0.1 V from a cap of unknown dose (Sato et al., VLSI Symposium 2008).", "limits": "There is no silicon channel, gate metal or fixed charge, and the layer was put at the interface by hand. The potentials have no explicit long-range electrostatics. PET-MAD's energies favour large dipoles more than r²SCAN's do, so it probably exaggerates differences between layers. The slab's free faces can set its gap. The melt's height is fixed by an assumed volume for each oxide, which the added thickness mostly repeats.", "note": "This is one small glass. Its step scatters from glass to glass by 0.6 to 1.2 V, depending on the layer, so only the mean of many is a prediction. A state's shares are as the DFT code divides it among the atoms, and another division would give other shares.", "zero_of_the_shifts": "The blank only adds HfO₂ to HfO₂, which should shift nothing, yet its vacuum step lies 0.41 ± 0.05 V from that of the stack with no layer, for an unknown cause. So the zero of these shifts is unsure by about that much, and those from the blank were mostly more negative than the measured ones.", "threshold_shift_of_all_cells_V": {"mean": 0.024, "standard_error": 0.073, "cells": 128, "mean_from_the_stack_with_no_layer": 0.434}, "r2SCAN": {"vacuum_step_hafnia_less_silica_eV": -1.01, "slab_gap_eV": 3.167, "highest_filled_state_shares": {"Si": 0.0, "O": 0.94, "Hf": 0.06, "Al": 0.0, "Ta": 0.0}, "lowest_empty_state_shares": {"Si": 0.0, "O": 0.39, "Hf": 0.11, "Al": 0.0, "Ta": 0.49}, "threshold_shift_V": 0.368, "largest_force_left_eV_per_angstrom": 1.782, "dopants": {"Al": {"effective_coordination_number": 4.29, "oxygen_bond_angstrom": 1.811, "share_of_its_oxygens_on_Si": 0.37, "share_of_its_oxygens_on_Hf": 0.32}, "Ta": {"effective_coordination_number": 4.99, "oxygen_bond_angstrom": 1.936, "share_of_its_oxygens_on_Si": 0.08, "share_of_its_oxygens_on_Hf": 0.54}}, "Si_O_Si_bridges": 44, "oxygens_on_one_Si": 8, "O_O_bonds": 0}, "structure_from_the_learned_potentials": {"cell_angstrom": [10.5, 10.5, 31.0], "elements": "Si Si O O Si O Si O Si Si O O O O O O Si O O Si O O Si O O O O O Si O O O O Si O O Si Si O O Si O Si Si O O Si Si O O O O O O Si O O O O O O O Si O O Si O Si Si O O Si O O O O O O Hf O Hf O O O Hf O O O O O O O Hf O O Hf O O O Hf O Hf Hf Hf Hf O Hf O Hf Hf O Hf O O O O O Hf O O Hf Hf O O Hf Hf O O O O O O O O O Hf Hf O O O Hf O Hf Hf O Al O Ta O O O Ta Al O O O O Al O Al O Ta Al O O O O O O O O O O O O Ta Ta O Ta Al", "tags": "010100001110000111011110010011111110011000011100010101100011100111101110222111122111211111221222111121221221211221212112212121111211122211211112111111111111111111111111111111111111", "positions_angstrom": [[4.026, 0.804, 6.307], [7.717, 3.471, 12.252], [7.85, 9.579, 5.461], [8.918, 4.562, 12.085], [6.425, 9.243, 6.219], [7.815, 1.216, 8.675], [9.622, 6.257, 6.136], [5.628, 2.714, 8.954], [6.316, 7.369, 11.983], [2.919, 4.164, 11.776], [1.685, 3.12, 11.803], [0.784, 2.546, 5.616], [5.471, 4.987, 5.667], [0.204, 5.222, 5.436], [9.85, 6.064, 7.755], [6.141, 7.352, 10.322], [6.764, 1.876, 9.752], [2.125, 9.95, 9.751], [6.724, 6.075, 7.728], [6.783, 6.183, 9.365], [0.156, 4.133, 9.825], [3.662, 3.857, 10.386], [0.822, 2.773, 10.463], [9.876, 7.841, 5.789], [8.093, 5.905, 5.627], [2.31, 5.636, 11.778], [2.8, 4.302, 5.555], [1.184, 4.244, 7.629], [8.881, 6.034, 11.438], [6.141, 0.615, 10.592], [1.37, 6.397, 9.396], [1.833, 1.974, 9.458], [6.309, 4.096, 12.591], [4.753, 4.023, 9.234], [5.838, 4.997, 9.848], [3.598, 0.368, 7.84], [8.024, 10.09, 8.584], [1.387, 6.683, 11.01], [7.861, 6.937, 12.295], [4.524, 2.376, 6.151], [1.084, 0.961, 5.919], [5.212, 10.276, 5.835], [9.383, 9.387, 6.031], [9.867, 0.607, 12.093], [1.669, 4.529, 14.891], [3.485, 9.777, 14.959], [1.238, 4.073, 6.017], [2.177, 0.593, 8.629], [4.113, 4.438, 7.808], [5.056, 0.438, 13.391], [6.049, 7.687, 5.82], [5.326, 6.59, 12.979], [2.629, 0.649, 5.439], [8.06, 9.426, 10.054], [7.151, 10.044, 11.286], [6.734, 9.429, 7.821], [9.28, 9.691, 7.636], [1.032, 0.646, 7.507], [7.602, 2.741, 10.812], [10.164, 1.806, 11.058], [2.102, 8.061, 11.422], [10.432, 10.447, 5.338], [4.257, 4.004, 6.251], [8.294, 0.284, 12.165], [10.352, 6.68, 11.499], [1.779, 9.614, 11.288], [0.212, 9.834, 11.592], [0.467, 5.274, 8.649], [3.492, 0.345, 13.668], [8.306, 5.974, 9.902], [2.598, 10.494, 12.388], [6.55, 6.152, 6.134], [5.45, 9.858, 24.85], [7.916, 8.439, 23.508], [2.901, 9.982, 24.964], [1.285, 2.866, 21.315], [1.796, 4.558, 19.242], [0.117, 1.144, 22.928], [5.492, 5.021, 17.016], [10.424, 10.009, 25.006], [9.752, 1.435, 24.654], [0.543, 3.296, 17.079], [0.19, 8.307, 22.931], [6.71, 6.614, 17.552], [9.519, 4.772, 24.521], [5.272, 0.901, 16.066], [9.253, 10.126, 20.512], [8.891, 7.454, 21.156], [9.156, 5.24, 19.718], [0.199, 4.898, 22.828], [3.012, 6.639, 24.891], [7.94, 4.587, 23.337], [6.606, 1.496, 17.445], [0.516, 3.098, 24.8], [8.385, 6.464, 24.981], [6.672, 10.043, 23.28], [8.178, 1.43, 18.979], [4.03, 10.114, 20.937], [5.405, 4.957, 22.915], [2.876, 6.35, 18.894], [5.48, 1.383, 23.045], [4.821, 8.192, 20.818], [4.155, 8.321, 24.402], [1.845, 3.094, 23.274], [8.061, 3.402, 19.735], [2.668, 8.348, 22.988], [1.557, 10.045, 23.357], [6.349, 8.474, 19.513], [4.207, 1.135, 24.654], [4.898, 1.515, 20.918], [1.126, 6.598, 20.906], [9.577, 8.114, 24.558], [0.325, 6.524, 24.862], [5.298, 8.49, 22.761], [2.746, 4.886, 23.047], [9.012, 2.863, 21.403], [5.733, 1.825, 25.662], [5.151, 4.694, 20.899], [9.932, 10.262, 16.403], [8.603, 3.044, 25.362], [6.881, 6.413, 23.464], [0.287, 4.631, 20.721], [7.991, 0.954, 23.933], [3.51, 7.084, 17.085], [4.275, 5.022, 24.556], [7.69, 6.742, 19.771], [3.26, 8.279, 19.463], [3.965, 3.205, 21.379], [4.327, 4.516, 15.453], [3.432, 3.099, 24.725], [1.276, 10.041, 21.209], [6.726, 4.987, 19.607], [3.781, 3.997, 13.134], [5.504, 6.851, 24.838], [2.685, 1.23, 23.133], [1.639, 6.549, 23.293], [10.327, 1.444, 20.787], [6.739, 10.401, 21.269], [5.964, 4.378, 25.342], [6.392, 2.87, 20.739], [2.553, 10.184, 19.465], [6.43, 6.687, 21.416], [0.033, 8.366, 20.737], [6.793, 2.892, 24.423], [3.002, 1.674, 14.583], [3.072, 8.626, 16.344], [10.305, 3.026, 19.381], [7.561, 10.106, 19.567], [7.578, 10.344, 14.756], [10.279, 0.876, 13.667], [1.358, 8.456, 15.955], [9.071, 0.785, 15.13], [7.981, 3.726, 15.04], [6.346, 8.995, 12.215], [4.278, 4.949, 18.61], [8.18, 2.672, 13.628], [5.779, 0.751, 19.093], [5.794, 10.165, 14.774], [5.891, 8.578, 15.599], [3.079, 3.511, 14.735], [6.498, 3.436, 17.633], [1.779, 2.676, 18.603], [5.39, 4.972, 13.778], [7.309, 10.019, 17.481], [0.938, 0.971, 18.995], [0.781, 8.766, 18.797], [3.93, 6.338, 20.711], [8.262, 2.228, 16.111], [9.324, 4.776, 15.362], [8.682, 8.277, 18.538], [8.897, 7.826, 15.949], [2.871, 2.424, 17.019], [3.084, 10.094, 17.415], [3.256, 1.662, 19.472], [0.481, 6.424, 17.344], [10.45, 8.373, 17.104], [7.292, 8.219, 16.782], [6.662, 4.845, 15.156], [0.42, 4.865, 16.198], [3.477, 0.924, 16.283]]}, "structure_after_r2SCAN": {"cell_angstrom": [10.5, 10.5, 31.0], "elements": "Si Si O O Si O Si O Si Si O O O O O O Si O O Si O O Si O O O O O Si O O O O Si O O Si Si O O Si O Si Si O O Si Si O O O O O O Si O O O O O O O Si O O Si O Si Si O O Si O O O O O O Hf O Hf O O O Hf O O O O O O O Hf O O Hf O O O Hf O Hf Hf Hf Hf O Hf O Hf Hf O Hf O O O O O Hf O O Hf Hf O O Hf Hf O O O O O O O O O Hf Hf O O O Hf O Hf Hf O Al O Ta O O O Ta Al O O O O Al O Al O Ta Al O O O O O O O O O O O O Ta Ta O Ta Al", "tags": "010100001110000111011110010011111110011000011100010101100011100111101110222111122111211111221222111121221221211221212112212121111211122211211112111111111111111111111111111111111111", "positions_angstrom": [[4.026, 0.804, 6.307], [7.69, 3.594, 12.152], [7.85, 9.579, 5.461], [8.865, 4.687, 11.945], [6.425, 9.243, 6.219], [7.815, 1.216, 8.675], [9.622, 6.257, 6.136], [5.628, 2.714, 8.954], [6.248, 7.457, 11.957], [2.882, 4.174, 11.772], [1.648, 3.124, 11.765], [0.784, 2.546, 5.616], [5.471, 4.987, 5.667], [0.204, 5.222, 5.436], [9.85, 6.064, 7.755], [6.056, 7.405, 10.302], [6.757, 1.879, 9.73], [2.079, 9.921, 9.704], [6.724, 6.075, 7.728], [6.74, 6.252, 9.35], [0.137, 4.139, 9.804], [3.67, 3.891, 10.399], [0.824, 2.775, 10.402], [9.876, 7.841, 5.789], [8.093, 5.905, 5.627], [2.253, 5.64, 11.767], [2.8, 4.302, 5.555], [1.184, 4.244, 7.629], [8.845, 6.188, 11.386], [6.112, 0.632, 10.552], [1.361, 6.407, 9.395], [1.884, 1.994, 9.434], [6.312, 4.176, 12.637], [4.76, 4.032, 9.238], [5.854, 5.016, 9.841], [3.598, 0.368, 7.84], [8.024, 10.09, 8.584], [1.374, 6.72, 11.003], [7.809, 7.052, 12.261], [4.524, 2.376, 6.151], [1.084, 0.961, 5.919], [5.212, 10.276, 5.835], [9.383, 9.387, 6.031], [9.855, 0.625, 11.968], [1.647, 5.086, 14.658], [3.689, 9.861, 14.608], [1.238, 4.073, 6.017], [2.177, 0.593, 8.629], [4.113, 4.438, 7.808], [4.954, 0.903, 13.21], [6.049, 7.687, 5.82], [5.261, 6.662, 12.926], [2.629, 0.649, 5.439], [8.027, 9.426, 10.058], [7.112, 10.077, 11.267], [6.734, 9.429, 7.821], [9.28, 9.691, 7.636], [1.032, 0.646, 7.507], [7.567, 2.777, 10.783], [10.142, 1.779, 10.877], [2.106, 8.087, 11.432], [10.432, 10.447, 5.338], [4.257, 4.004, 6.251], [8.271, 0.337, 12.11], [10.333, 6.782, 11.483], [1.738, 9.627, 11.247], [0.156, 9.801, 11.526], [0.467, 5.274, 8.649], [3.409, 0.612, 13.5], [8.279, 6.148, 9.857], [2.514, 10.63, 12.261], [6.55, 6.152, 6.134], [5.206, 10.456, 24.508], [7.672, 9.037, 23.166], [2.656, 10.579, 24.622], [1.021, 3.452, 20.947], [1.576, 5.11, 18.93], [-0.125, 1.762, 22.584], [5.435, 5.386, 16.91], [10.179, 10.607, 24.665], [9.508, 2.033, 24.312], [0.355, 3.847, 16.72], [-0.043, 8.898, 22.591], [6.734, 6.838, 17.431], [9.275, 5.37, 24.179], [5.086, 1.348, 15.928], [8.966, 10.62, 20.535], [8.932, 7.524, 21.085], [8.921, 5.724, 19.154], [-0.019, 5.494, 22.483], [2.768, 7.237, 24.549], [7.696, 5.185, 22.995], [6.563, 1.933, 17.13], [0.271, 3.696, 24.458], [8.141, 7.062, 24.64], [6.428, 10.641, 22.939], [8.123, 1.906, 18.93], [3.744, 10.722, 20.599], [5.169, 5.589, 22.549], [2.696, 6.916, 18.699], [5.236, 1.98, 22.703], [4.753, 8.892, 20.409], [3.911, 8.919, 24.06], [1.601, 3.692, 22.933], [7.76, 3.971, 19.426], [2.424, 8.946, 22.646], [1.312, 10.642, 23.015], [6.179, 8.934, 18.782], [3.963, 1.733, 24.313], [4.618, 2.05, 20.55], [1.013, 7.178, 20.451], [9.333, 8.712, 24.217], [0.081, 7.122, 24.521], [4.964, 9.157, 22.432], [2.501, 5.484, 22.705], [8.869, 3.599, 21.068], [5.488, 2.423, 25.32], [4.781, 5.173, 20.617], [9.83, 10.746, 16.148], [8.358, 3.642, 25.021], [6.637, 7.011, 23.122], [-0.026, 5.226, 20.372], [7.747, 1.552, 23.591], [3.278, 7.564, 16.871], [4.03, 5.62, 24.214], [7.58, 7.239, 19.659], [3.148, 8.874, 19.119], [3.624, 3.69, 21.05], [4.258, 4.888, 15.344], [3.187, 3.697, 24.383], [1.026, 10.566, 20.86], [6.501, 5.561, 19.644], [3.72, 4.03, 13.148], [5.259, 7.449, 24.496], [2.441, 1.828, 22.791], [1.394, 7.146, 22.951], [10.046, 2.03, 20.444], [6.301, 10.589, 20.892], [5.719, 4.975, 25.0], [6.129, 3.354, 20.494], [2.281, 10.714, 19.152], [6.3, 7.618, 21.162], [-0.255, 8.885, 20.379], [6.548, 3.49, 24.081], [2.788, 1.831, 14.478], [2.888, 9.059, 16.044], [10.097, 3.601, 19.01], [7.442, 10.626, 19.317], [7.309, 10.9, 14.615], [10.255, 1.028, 13.492], [1.202, 8.935, 15.538], [8.897, 1.218, 14.82], [8.013, 4.105, 14.842], [6.268, 9.083, 12.222], [4.106, 5.415, 18.421], [8.293, 2.881, 13.531], [5.682, 1.278, 18.78], [5.53, 10.474, 14.62], [5.862, 8.981, 15.616], [2.91, 3.849, 14.821], [6.505, 3.866, 17.652], [1.482, 3.271, 18.296], [5.296, 5.077, 13.749], [7.414, 10.611, 17.28], [0.672, 1.538, 18.701], [0.682, 9.345, 18.478], [3.851, 6.996, 20.419], [8.237, 2.676, 15.97], [9.274, 5.286, 14.914], [8.674, 8.856, 18.664], [8.631, 8.368, 15.994], [2.709, 3.107, 16.603], [2.797, 10.583, 17.042], [3.039, 2.194, 18.995], [0.312, 6.973, 17.026], [10.361, 8.971, 16.787], [7.072, 8.652, 16.936], [6.598, 5.031, 15.112], [0.314, 5.443, 15.858], [3.33, 1.521, 16.199]]}, "run_times": ["melt and quench of 2 cells with the learned potential PET-MAD, 64 runs (180 atoms): 3,320 to 6,117 s each on 4 vCPUs (AMD EPYC, Intel Xeon).", "r²SCAN relaxation, 128 runs (180 atoms): 128 to 906 s each on 16 vCPUs (AMD EPYC, Intel Xeon).", "HSE06 single point, 4 runs (180 atoms): 454 to 671 s each on 16 vCPUs (AMD EPYC)."]}